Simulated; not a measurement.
{"formula": "GeTeCl", "space_group": "P-1", "property": "orbital make-up of the electronic states", "method": {"name": "r²SCAN+rVV10, with Löwdin's projections of the states", "program": "our DFT code", "known_error": "In our tests on 61 crystals, our DFT code and VASP agreed within 0.05 eV on a centre and 1 point on a share nine times in ten, but another choice of orbitals often changes a share by 10 to 60% of itself, and typically moves a centre by 0.1 eV, or by 0.3 for an early metal's d and 0.7 for a metal's p."}, "notes": ["Our DFT code projects the states on free atoms' orbitals, made orthogonal by Löwdin's method, and our own script averages over energy, so counts and shares are approximate.", "A shell's centre is the mean energy of the middle 80% of its filled states, over all its element's atoms, and its marks are the means around their 10% and 90% points. Its count includes its share of the bonds, so a formally empty shell has one too.", "Energies are from the valence-band top, and states are counted down to −17 eV. A shell may have gaps between its marks, so its centre is a mean and needn't be a level. Weight in a distant band can pull a mark far out, and the centre too.", "The shares of the highest filled and the lowest empty state are means over any states that are degenerate with them. Those within 0.3 eV can differ, since a flatter band nearby can outweigh that state.", "The rest of the states lies in shells that aren't named, such as most elements' outer s, or in no orbital, as between the atoms.", "These states are calculated without spin–orbit coupling, which would split Te 5p."], "caution": "The crystal's structure or ground state is in some doubt; see the notes after the results.", "values": {"filled_shells": {"Ge 4s": {"electrons_per_atom": 1.8, "centre_eV": -7.47, "lower_mark_eV": -11.9, "upper_mark_eV": -1.8}, "Ge 4p": {"electrons_per_atom": 2.0, "centre_eV": null, "lower_mark_eV": null, "upper_mark_eV": -1.2}, "Te 5s": {"electrons_per_atom": 1.8, "centre_eV": -11.48, "lower_mark_eV": -13.1, "upper_mark_eV": -6.5}, "Te 5p": {"electrons_per_atom": 3.9, "centre_eV": -3.09, "lower_mark_eV": -6.8, "upper_mark_eV": -1.0}, "Cl 3p": {"electrons_per_atom": 5.4, "centre_eV": -3.87, "lower_mark_eV": -6.2, "upper_mark_eV": -2.4}}, "shares_within_0.3_eV_of_the_valence_band_top_percent": {"Te 5p": 64, "Ge 4p": 18, "Ge 4s": 12, "Cl 3p": 3, "Te 5s": 1, "the rest": 2}, "shares_within_0.3_eV_of_the_conduction_band_bottom_percent": {"Ge 4p": 52, "Te 5p": 28, "Ge 4s": 9, "Te 5s": 4, "Cl 3p": 2, "the rest": 5}, "shares_of_the_highest_filled_state_percent": {"Te 5p": 70, "Ge 4p": 17, "Ge 4s": 10, "Cl 3p": 1, "Te 5s": 1, "the rest": 2}, "shares_of_the_lowest_empty_state_percent": {"Ge 4p": 53, "Te 5p": 26, "Ge 4s": 8, "Te 5s": 6, "Cl 3p": 2, "the rest": 5}}, "structure": {"cell": {"a": 5.351, "b": 5.762, "c": 6.438, "alpha": 103.23, "beta": 108.73, "gamma": 104.73}, "sites": [["Ge", "2i", 0.1039, 0.0308, 0.3261], ["Te", "2i", 0.4085, 0.1976, 0.0612], ["Cl", "2i", 0.1994, 0.6642, 0.3085]], "relaxed_in": "r²SCAN+rVV10", "starting_structure": "a calculated one from the Alexandria database"}, "ground_state": {"method": "r²SCAN+rVV10", "program": "our DFT code", "energy_above_hull_meV_per_atom": 60, "magnetic_order": "none"}, "notes_on_the_results": {"notes": ["Part of Ge 4p lies far down, among the s bands, which pull its lower mark down to −12.6 eV, and can pull its centre too, which comes out at −4.31 eV, so neither is given as a value.", "The remaining notes are on the crystal's structure and ground state.", "In r²SCAN+rVV10, a gap as narrow as this crystal's is often half the real one, or less."]}, "run_times": {"this_property": ["Our DFT code, r²SCAN+rVV10 single point with density of states (6 atoms, 180 k-points, 1,320-point k-mesh for the density of states): 32 s on 16 vCPUs (Intel Xeon)."]}}